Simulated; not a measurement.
{"formula": "Bi2GeS4", "space_group": "R-3m", "property": "infrared spectrum", "method": {"name": "r²SCAN+rVV10, from the harmonic vibrations at Γ and the Born charges, with the response to a field in r²SCAN", "program": "dft", "known_error": "In our tests of r²SCAN on 200 measured infrared and Raman lines of 41 crystals, half of the frequencies were within 1.6% and nine in ten within 7%, soft ones worst, but no intensity was compared with a measurement."}, "notes": ["By symmetry, the optical modes are 3A1g + 3Eg, seen in Raman spectra alone; and 3A2u + 3Eu, seen in infrared spectra alone.", "Only a few kinds of bond are examined in naming a mode's motion, so it may also stretch others.", "The lines are at their harmonic, transverse frequencies, and a negative one is imaginary. Stability away from Γ wasn't calculated. Intensities are areas, averaged over directions and for a mole of the formula as it's written. A relative one has the largest as 100, and is null where symmetry forbids the line. Brackets give the direction of the field that is absorbed. Only the main shares of the kinetic energy are given.", "The remaining notes are on the crystal's structure and ground state.", "The ground state's two gaps alone don't show whether spin–orbit coupling has inverted the bands.", "Without spin–orbit coupling, the gap in r²SCAN+rVV10 of a compound of Pb, Bi or Po can be far wider than the real one, as it is in PbTe and Bi₂Te₃.", "With spin–orbit coupling a gap in r²SCAN+rVV10 is usually too narrow, unless the bands are inverted, so it needn't be nearer the real one than the gap without."], "caution": "Some of these results are doubtful; see the notes after them.", "structure": {"cell": {"a": 3.959, "c": 37.547}, "sites": [["Bi", "6c", 0, 0, 0.4238], ["Ge", "3a", 0, 0, 0], ["S", "6c", 0, 0, 0.1294], ["S", "6c", 0, 0, 0.2936]], "relaxed_in": "r²SCAN+rVV10", "starting_structure": "a calculated one, made by putting other elements into a structure from the Materials Project or the Crystallography Open Database and relaxing it with the learned potential PET-OMat"}, "values": {"infrared_active_lines": 6, "strongest_line_cm-1": null, "as_calculated_for_the_unstable_structure": {"strongest_line_cm-1": null, "its_intensity_km_per_mol": null, "total_intensity_km_per_mol": 7506, "highest_polar_longitudinal_frequency_cm-1": 269, "lines": [{"frequency_cm-1": -53, "symmetry": "Eu (⊥ c)", "relative_intensity": 100, "raman_active": false, "kinetic_energy": "Ge 59%, S 41%"}, {"frequency_cm-1": 33, "symmetry": "Eg", "relative_intensity": null, "raman_active": true, "kinetic_energy": "Bi 92%"}, {"frequency_cm-1": 62, "symmetry": "A1g", "relative_intensity": null, "raman_active": true, "kinetic_energy": "Bi 85%, S 15%"}, {"frequency_cm-1": 76, "symmetry": "Eu (⊥ c)", "relative_intensity": 36, "raman_active": false, "kinetic_energy": "S 43%, Bi 29%, Ge 28%"}, {"frequency_cm-1": 136, "symmetry": "A2u (∥ c)", "relative_intensity": 0, "raman_active": false, "kinetic_energy": "Ge 62%, S 21%, Bi 18%"}, {"frequency_cm-1": 174, "symmetry": "Eg", "relative_intensity": null, "raman_active": true, "kinetic_energy": "S 94%", "motion": "stretches Bi–S"}, {"frequency_cm-1": 210, "symmetry": "Eu (⊥ c)", "relative_intensity": 7, "raman_active": false, "kinetic_energy": "S 96%", "motion": "stretches Bi–S"}, {"frequency_cm-1": 213, "symmetry": "A2u (∥ c)", "relative_intensity": 14, "raman_active": false, "kinetic_energy": "S 72%, Ge 22%", "motion": "stretches Bi–S"}, {"frequency_cm-1": 222, "symmetry": "Eg", "relative_intensity": null, "raman_active": true, "kinetic_energy": "S 98%", "motion": "stretches Bi–S"}, {"frequency_cm-1": 254, "symmetry": "A1g", "relative_intensity": null, "raman_active": true, "kinetic_energy": "S 99%", "motion": "stretches Bi–S"}, {"frequency_cm-1": 268, "symmetry": "A2u (∥ c)", "relative_intensity": 0, "raman_active": false, "kinetic_energy": "S 86%"}, {"frequency_cm-1": 278, "symmetry": "A1g", "relative_intensity": null, "raman_active": true, "kinetic_energy": "S 85%", "motion": "stretches Bi–S"}]}}, "ground_state": {"method": "r²SCAN+rVV10", "program": "dft", "energy_above_hull_meV_per_atom": 68, "magnetic_order": "none"}, "notes_on_the_results": {"notes": ["The mode at 53i cm⁻¹ would give the strongest line if its frequency were real. No line or strength counts as a value, since the structure is unstable.", "The Born charges, as means over directions and each element's atoms, are 5.17 for Bi, 4.56 for Ge and −3.73 for S. A line's dipole needn't follow from the mean Born charges, since their principal values run from 2.77 to 6.37 for Bi, from 2.29 to 5.70 for Ge and from −4.98 to −1.23 for S.", "An imaginary frequency means that in r²SCAN+rVV10 the crystal would distort along that vibration. Moving the atoms along the vibration at 53i cm⁻¹ would lower the space group to Cm or C2, or further, depending on how its components are combined.", "Spin–orbit coupling may invert the bands, and these values, which leave it out, could then be far off.", "The remaining notes are on the crystal's structure and ground state.", "Another structure of this formula, one built by analogy with a form of PbBi₂S₄, in space group Pnma, lies 9 meV per atom below the crystal."]}, "run_times": {"this_property": ["r²SCAN+rVV10 finite-difference Γ-point phonons with their ground state (7 atoms, 128 k-points): 13 s on 16 vCPUs (AMD EPYC).", "r²SCAN DFPT permittivity and Born charges with their ground state (7 atoms, 128 k-points, 1,024-point k-mesh for the density and further k-points of its own for the field's response): 3.9 min on 4 vCPUs (Intel Xeon 6975P-C).", "Together these used 19 vCPU-minutes."]}}